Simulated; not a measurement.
{"formula": "Th3AuC", "space_group": "Cmcm", "property": "Mössbauer parameters", "of": {"nucleus": "197Au"}, "method": {"name": "r²SCAN", "program": "dft", "known_error": "Those of linear gold(I) were 11 to 38% too small, and those of square-planar gold(III) up to 1.9 mm/s off, most of all where the measured one is near zero."}, "notes": ["Spin–orbit coupling is left out, which can move the gradients at and beside Th and Au. In our tests it moved some heavy elements' by next to nothing, and Bi's in Bi₂Se₃ by over half.", "The line was fitted to shifts from −1.47 to +2.45 mm/s, so one outside that range may be further off."], "values": {"sites": {"Au": {"isomer_shift_mm_per_s": null, "quadrupole_splitting_mm_per_s": 2.57, "Vzz_1e21_V_per_m2": 24.1, "asymmetry": 0.21, "Vzz_axis": "along a"}}}, "structure": {"cell": {"a": 3.806, "b": 12.707, "c": 10.221}, "sites": [["Th", "4c", 0, 0.0561, 0.25], ["Th", "8f", 0, 0.3701, 0.0515], ["Au", "4c", 0, 0.7533, 0.25], ["C", "4a", 0, 0, 0]], "relaxed_in": "r²SCAN", "starting_structure": "a calculated one from the Open Quantum Materials Database"}, "ground_state": {"method": "r²SCAN", "program": "dft", "energy_above_hull_meV_per_atom": 0, "magnetic_order": "none"}, "notes_on_the_results": {"notes": ["The parameters are for atoms at rest. Velocities are for the γ ray of 77.3 keV. The splitting has the sign of eQVzz, for the ground level's tabulated quadrupole moment Q of +547 mb (Stone, IAEA, INDC(NDS)-0833, 2021).", "At Au the isomer shift comes out as +7.02 mm/s.", "By Löwdin's projections in the DFT code, Au's d orbitals hold 9.48 electrons, and dxy + dx²−y² − (dxz + dyz)/2 − dz² is −0.03, with z along the axis of Vzz. These counts move charge from anions to cations, so they compare only between sites with like neighbours, and to about 0.03 electron. A positive imbalance makes Vzz more positive, but uneven p orbitals, which aren't counted, often outweigh it.", "The isomer shift is against a source in Pt, from the density at the nucleus by a straight line that is fitted to the measured shifts of 12 sites. It misses those by nearly a fifth of their range, so the shift isn't given as a value."]}, "run_times": {"this_property": ["r²SCAN single point with electric field gradients (10 atoms, 1,800 k-points): 7.1 min on 4 vCPUs (Intel Xeon).", "r²SCAN single point with electric field gradients on a coarser k-mesh as a check (10 atoms, 800 k-points): 1.7 min on 4 vCPUs (Intel Xeon).", "r²SCAN single point (10 atoms, 432 k-points): 80 s on 4 vCPUs (Intel Xeon).", "Together these used 40 vCPU-minutes."]}}